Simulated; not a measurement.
{"formula": "CuTcF7", "space_group": "C2/c", "property": "magnetic ground state among collinear orders", "method": {"name": "r²SCAN+U (U = 3 eV on Cu)", "program": "dft", "known_error": "It can choose the wrong order, or give one to a crystal that really has none, and on three antiferromagnets of divalent Cu in our tests, r²SCAN with a U made the strongest coupling 1.3 to 1.9 times the measured one. Its competing phases and elements may have used any of our builds. Put on one zero, their energies agreed within 0.13 meV per atom in nine of ten, but about one magnetic run in fifty ended in another state."}, "notes": ["The moments are spins alone, and a site's is that within a sphere whose radius is about 0.4 of its atom's shortest bond. That holds only a third to three quarters of a 4d or 5d ion's spin.", "A label such as F4 counts that element's sites, in the structure's order.", "With a U, an order of the d orbitals can distort a crystal far more than it really does."], "caution": "Some of these results are doubtful; see the notes after them.", "structure": {"cell": {"a": 12.969, "b": 6.918, "c": 7.091, "beta": 119.91}, "sites": [["Cu", "4a", 0, 0, 0], ["Tc", "4c", 0.25, 0.25, 0], ["F", "4e", 0, 0.079, 0.25], ["F", "8f", 0.1212, 0.204, 0.0587], ["F", "8f", 0.1439, 0.2147, 0.7036], ["F", "8f", 0.2167, 0.4908, 0.4715]], "relaxed_in": "r²SCAN+U (U = 3 eV on Cu)", "starting_structure": "a guess, made by putting other elements into another crystal's structure, and relaxing or resizing it with learned potentials"}, "values": {"magnetic_order": "antiferromagnetic", "kind_of_order_is_decided_in_this_method": true, "net_moment_μB_per_formula_unit": 0.0, "site_moments_μB": {"Cu": [0.79, -0.79], "Tc": [1.04, -1.04], "F4": [0.05, -0.05], "F3": [0.05, -0.05], "F2": [0.04, -0.04]}, "list_of_orders": [{"order": "the ground state's order (spins opposed in all of the Cu–Cu pairs at 3.53 Å, all of the Cu–Tc pairs at 3.70 Å, none at 3.82 Å and all of the Tc–Tc pairs at 5.65 Å)", "energy_meV_per_magnetic_atom": -18.2}, {"order": "spins opposed in all of the Cu–Cu pairs at 3.53 Å, half of the Cu–Tc pairs at 3.70 Å, half at 3.82 Å and all of the Tc–Tc pairs at 5.65 Å", "energy_meV_per_magnetic_atom": -15.3}, {"order": "spins opposed in all of the Cu–Cu pairs at 3.53 Å, half of the Cu–Tc pairs at 3.70 Å, half at 3.82 Å and none of the Tc–Tc pairs at 5.65 Å", "energy_meV_per_magnetic_atom": -14.9}, {"order": "Cu opposed to Tc (spins opposed in none of the Cu–Cu pairs at 3.53 Å, all of the Cu–Tc pairs at 3.70 Å, all at 3.82 Å and none of the Tc–Tc pairs at 5.65 Å)", "energy_meV_per_magnetic_atom": -10.3}, {"order": "parallel spins", "energy_meV_per_magnetic_atom": 0}]}, "ground_state": {"method": "r²SCAN+U", "program": "dft", "energy_above_hull_meV_per_atom": 3}, "notes_on_the_results": {"notes": ["By their coarse meshes of k-points, the list's energies can be several meV off.", "The crystal's relaxation began in space group Imma with 18 atoms in the primitive cell, and didn't keep that symmetry.", "Spins are opposed in all of the Cu–Cu pairs at 3.55 Å and in all of the Cu–Tc pairs at 3.67 Å. The pairs that F bridges at over 140° are Cu–F–Cu at 3.55 Å (146°), all opposed.", "This is the lowest state found from 15 collinear starts. The list's distances and energies, per Cu or Tc atom, are from rougher runs with fewer k-points, on the structure relaxed from parallel spins. With the two compared states relaxed and with the full k-points, this state lies 19.4 meV per Cu or Tc atom below parallel spins. The list leaves out further states, from −14.2 up.", "The electrons with a U may settle in several states, and this is the lowest that a search found in this cell. The orbitals with a U have less symmetry than the starting structure, and the atoms were free to follow.", "The crystal has moments on Tc, which has no U, and in our tests on such compounds the gap in r²SCAN+U was typically a third of HSE06's."]}}